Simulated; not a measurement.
{"material": "amorphous SiO₂/largely crystalline HfO₂ with an oxide layer of 75% Lu and 25% Zr", "family": "dipole layers between amorphous silica and largely crystalline hafnia", "design": {"dopant": "Lu", "codopant": "Zr", "share": 25}, "added_cations_1e14_per_cm2": {"Lu": 5.44, "Zr": 1.81}, "method": "Learned potentials made this structure. NEP89 quenched the two films, and PET-MAD relaxed them, and then, with every mass set to 25 u, melted the middle of the stack at 5000 K, held it at 3200 K for 4.5 ps, cooled it to 1400 K in 9 ps and then to 100 K, and relaxed it. r²SCAN at 500 eV (PAW, Γ point, dipole correction) then relaxed it for up to 12 steps, towards 0.12 eV/Å. Atoms tagged 0 stayed where the potentials put them, and those tagged 2 moved as one body. The undoped stacks' and crystalline oxides' values were calculated beforehand in the DFT code, with the same PAW files. A threshold shift is the vacuum step of a blank, which is the same stack with a layer of HfO₂, less this stack's.", "check_against_measurements": "This method missed its check: for six elements, differences between mean shifts were 0.32 V off, where 0.25 was allowed and predicting no change gives 0.44. That supports a large change's direction, and not its size. The other quantities are unchecked. No measured shift was compared for Lu. No measured shift was compared for Zr.", "limits": "There is no silicon channel, gate metal or fixed charge, and the layer was put at the interface by hand. The potentials have no explicit long-range electrostatics. PET-MAD's energies favour large dipoles more than r²SCAN's do, so it probably exaggerates differences between layers. The slab's free faces can set its gap. The melt's height is fixed by an assumed volume for each oxide, which the added thickness mostly repeats.", "note": "This is one small glass. Its step scatters from glass to glass by 0.6 to 1.2 V, depending on the layer, so only the mean of many is a prediction. A state's shares are as the DFT code divides it among the atoms, and another division would give other shares.", "zero_of_the_shifts": "The blank only adds HfO₂ to HfO₂, which should shift nothing, yet its vacuum step lies 0.26 ± 0.05 V from that of the stack with no layer, for an unknown cause. So the zero of these shifts is unsure by about that much, and those from the blank were mostly more negative than the measured ones. This layer's mean shift is negative from the blank and positive from the stack with no layer, so the calculation doesn't show which way it moves a threshold.", "threshold_shift_of_all_cells_V": {"mean": -0.255, "standard_error": 0.071, "cells": 127, "mean_from_the_stack_with_no_layer": 0.009}, "r2SCAN": {"vacuum_step_hafnia_less_silica_eV": -1.488, "slab_gap_eV": 4.312, "highest_filled_state_shares": {"O": 0.89, "Si": 0.0, "Hf": 0.03, "Zr": 0.0, "Lu": 0.07}, "lowest_empty_state_shares": {"O": 0.43, "Si": 0.01, "Hf": 0.52, "Zr": 0.01, "Lu": 0.03}, "threshold_shift_V": -0.105, "largest_force_left_eV_per_angstrom": 0.106, "dopants": {"Lu": {"effective_coordination_number": 4.77, "oxygen_bond_angstrom": 2.181, "share_of_its_oxygens_on_Si": 0.36, "share_of_its_oxygens_on_Hf": 0.64}, "Zr": {"effective_coordination_number": 5.79, "oxygen_bond_angstrom": 2.117, "share_of_its_oxygens_on_Si": 0.08, "share_of_its_oxygens_on_Hf": 0.77}}, "Si_O_Si_bridges": 43, "oxygens_on_one_Si": 10, "O_O_bonds": 0}, "structure_from_the_learned_potentials": {"cell_angstrom": [10.5, 10.5, 29.0], "elements": "O O O Si O Si O Si O O O Si Si O Si O Si O O Si O O O Si Si O O O Si Si O Si O Si O Si O Si O Si O O Si O Si O O O O Si O O O O O O O O O O Si O Si O Si O O O O O Si O O O O O Hf O Hf Hf Hf Hf O O O O Hf O O Hf O O Hf O O Hf O O Hf O O O Hf O O O O Hf O Hf Hf O O O Hf O Hf O Hf O Hf O O Hf O O O O O O O O O O Hf Hf O Hf O Hf O O Hf O O Zr Lu Lu Lu O O O O O O O O O Lu O Lu O Lu O Zr", "tags": "000101100101110000010110110111000110101010011011010010101100001101010001111121112211212122222212221121112121221222111212111222212112112122122112111111111111111111111", "positions_angstrom": [[5.747, 2.725, 7.775], [1.735, 3.892, 5.806], [0.318, 4.396, 7.953], [6.127, 3.225, 9.327], [6.294, 5.914, 7.635], [5.735, 4.345, 14.463], [2.356, 4.685, 9.667], [0.259, 4.372, 6.325], [9.318, 0.576, 5.545], [7.146, 5.084, 14.96], [5.131, 6.697, 5.539], [7.823, 7.442, 11.281], [0.816, 5.054, 9.352], [10.024, 9.744, 12.645], [8.843, 1.992, 6.205], [10.344, 5.91, 5.922], [7.461, 5.685, 8.737], [9.013, 8.357, 6.184], [1.593, 8.544, 7.909], [4.937, 7.616, 11.485], [6.5, 4.325, 5.584], [5.213, 8.768, 10.328], [8.347, 8.904, 10.856], [5.953, 2.95, 6.186], [1.355, 8.124, 9.425], [4.083, 7.888, 12.842], [3.918, 0.04, 8.771], [10.228, 4.663, 10.479], [9.516, 4.979, 11.901], [4.094, 8.922, 9.154], [9.634, 3.344, 5.715], [9.035, 6.769, 6.386], [1.346, 0.962, 8.577], [3.661, 4.852, 10.651], [5.928, 3.639, 13.009], [6.416, 5.857, 6.006], [0.404, 8.973, 10.346], [2.049, 9.017, 6.426], [6.58, 2.359, 10.645], [10.226, 0.905, 8.608], [7.286, 6.542, 10.066], [4.352, 7.884, 7.878], [3.193, 3.701, 6.534], [0.777, 6.657, 9.342], [8.315, 5.505, 15.971], [0.735, 9.336, 5.569], [2.832, 8.361, 10.028], [4.649, 5.503, 14.496], [9.304, 1.963, 7.774], [7.101, 2.854, 12.145], [8.743, 6.346, 7.959], [9.842, 10.011, 7.881], [4.444, 6.3, 10.698], [4.4, 3.028, 5.621], [7.752, 2.727, 17.907], [3.531, 5.275, 7.015], [4.789, 3.95, 9.885], [3.1, 4.657, 12.137], [7.236, 1.981, 5.87], [2.794, 10.474, 6.534], [9.833, 9.723, 6.281], [7.792, 6.409, 5.431], [9.718, 9.79, 11.049], [7.633, 1.635, 13.019], [3.943, 6.858, 6.642], [9.709, 0.7, 10.177], [7.516, 4.09, 9.054], [6.463, 7.566, 12.206], [2.828, 7.73, 5.828], [3.059, 2.506, 7.657], [2.815, 0.906, 7.886], [5.572, 8.325, 16.23], [2.509, 0.244, 19.377], [9.193, 6.827, 15.588], [2.132, 2.088, 15.25], [5.993, 0.074, 19.708], [0.572, 5.556, 23.138], [7.788, 9.184, 14.251], [9.29, 9.329, 18.181], [0.698, 1.346, 19.501], [2.323, 8.221, 22.034], [7.571, 5.557, 23.138], [5.006, 0.479, 17.464], [7.711, 5.384, 17.558], [7.573, 6.81, 21.555], [9.806, 1.744, 15.096], [9.321, 8.22, 22.037], [5.911, 7.479, 19.759], [7.57, 4.085, 21.751], [5.818, 2.97, 22.041], [0.571, 9.336, 21.751], [9.32, 4.409, 23.566], [7.573, 0.305, 23.144], [7.569, 1.559, 21.563], [9.0, 6.596, 12.063], [0.572, 0.304, 23.145], [5.826, 9.658, 23.566], [2.321, 4.407, 23.568], [9.723, 8.517, 14.225], [5.435, 0.351, 14.733], [7.574, 9.338, 21.747], [9.308, 5.364, 19.635], [7.603, 1.312, 19.395], [3.902, 2.559, 17.732], [5.816, 1.602, 23.517], [5.819, 2.695, 19.767], [2.32, 6.85, 23.506], [9.419, 3.884, 18.186], [5.821, 6.852, 23.508], [4.07, 5.557, 23.137], [0.758, 0.887, 16.15], [4.068, 4.084, 21.748], [9.319, 9.656, 23.569], [9.323, 1.6, 23.517], [0.594, 6.561, 19.49], [9.303, 0.167, 19.696], [0.948, 6.579, 16.238], [2.319, 1.597, 23.519], [7.766, 6.694, 19.395], [5.819, 4.411, 23.563], [2.242, 9.103, 17.999], [2.303, 5.534, 19.781], [2.574, 7.152, 17.28], [2.319, 2.967, 22.043], [0.571, 6.809, 21.553], [4.072, 6.81, 21.553], [2.324, 9.655, 23.564], [0.534, 2.475, 17.704], [9.324, 6.85, 23.51], [9.315, 7.964, 19.906], [0.584, 5.209, 17.87], [0.571, 1.557, 21.561], [2.23, 2.742, 19.905], [2.085, 8.044, 19.89], [9.319, 2.969, 22.042], [4.297, 1.221, 19.361], [4.068, 1.558, 21.561], [5.824, 8.221, 22.034], [0.546, 10.435, 17.966], [4.074, 0.304, 23.144], [4.076, 9.337, 21.75], [7.732, 0.046, 17.589], [5.989, 9.185, 17.902], [0.571, 4.084, 21.751], [9.448, 4.323, 16.054], [4.087, 1.307, 15.875], [7.828, 0.747, 14.839], [2.877, 6.075, 13.637], [0.472, 3.54, 14.674], [1.85, 5.039, 15.376], [10.016, 9.698, 15.761], [5.429, 3.154, 15.594], [2.587, 10.283, 16.328], [1.067, 7.541, 14.47], [0.305, 7.901, 17.846], [4.127, 8.743, 18.575], [4.483, 5.217, 18.322], [8.228, 4.024, 11.96], [2.477, 4.086, 18.246], [7.749, 8.02, 17.932], [5.693, 8.744, 14.27], [0.059, 4.743, 13.077], [5.814, 3.712, 17.707], [9.452, 2.691, 19.879], [3.902, 6.825, 19.349]]}, "structure_after_r2SCAN": {"cell_angstrom": [10.5, 10.5, 29.0], "elements": "O O O Si O Si O Si O O O Si Si O Si O Si O O Si O O O Si Si O O O Si Si O Si O Si O Si O Si O Si O O Si O Si O O O O Si O O O O O O O O O O Si O Si O Si O O O O O Si O O O O O Hf O Hf Hf Hf Hf O O O O Hf O O Hf O O Hf O O Hf O O Hf O O O Hf O O O O Hf O Hf Hf O O O Hf O Hf O Hf O Hf O O Hf O O O O O O O O O O Hf Hf O Hf O Hf O O Hf O O Zr Lu Lu Lu O O O O O O O O O Lu O Lu O Lu O Zr", "tags": "000101100101110000010110110111000110101010011011010010101100001101010001111121112211212122222212221121112121221222111212111222212112112122122112111111111111111111111", "positions_angstrom": [[5.747, 2.725, 7.775], [1.735, 3.892, 5.806], [0.318, 4.396, 7.953], [6.173, 3.171, 9.308], [6.294, 5.914, 7.635], [5.856, 4.244, 14.215], [2.38, 4.555, 9.624], [0.259, 4.372, 6.325], [9.318, 0.576, 5.545], [7.312, 4.925, 14.647], [5.131, 6.697, 5.539], [7.835, 7.432, 11.268], [0.862, 5.017, 9.336], [10.11, 9.741, 12.595], [8.843, 1.992, 6.205], [10.344, 5.91, 5.922], [7.461, 5.685, 8.737], [9.013, 8.357, 6.184], [1.593, 8.544, 7.909], [4.935, 7.543, 11.393], [6.5, 4.325, 5.584], [5.246, 8.705, 10.269], [8.335, 8.909, 10.878], [5.953, 2.95, 6.186], [1.383, 8.117, 9.422], [4.078, 7.855, 12.731], [3.918, 0.04, 8.771], [10.23, 4.667, 10.42], [9.542, 4.96, 11.85], [4.101, 8.93, 9.136], [9.634, 3.344, 5.715], [9.035, 6.769, 6.386], [1.346, 0.962, 8.577], [3.675, 4.729, 10.61], [5.973, 3.507, 12.776], [6.416, 5.857, 6.006], [0.354, 8.917, 10.295], [2.049, 9.017, 6.426], [6.697, 2.226, 10.528], [10.226, 0.905, 8.608], [7.297, 6.544, 10.054], [4.352, 7.884, 7.878], [3.193, 3.701, 6.534], [0.915, 6.612, 9.355], [8.474, 5.317, 15.672], [0.735, 9.336, 5.569], [2.841, 8.409, 10.038], [4.829, 5.452, 14.25], [9.304, 1.963, 7.774], [7.212, 2.738, 12.019], [8.743, 6.346, 7.959], [9.842, 10.011, 7.881], [4.397, 6.219, 10.652], [4.4, 3.028, 5.621], [7.948, 2.547, 17.558], [3.531, 5.275, 7.015], [4.838, 3.851, 9.907], [3.113, 4.48, 12.083], [7.236, 1.981, 5.87], [2.794, 10.474, 6.534], [9.833, 9.723, 6.281], [7.792, 6.409, 5.431], [9.726, 9.786, 11.024], [7.778, 1.543, 12.894], [3.943, 6.858, 6.642], [9.725, 0.698, 10.174], [7.516, 4.09, 9.054], [6.447, 7.478, 12.145], [2.828, 7.73, 5.828], [3.059, 2.506, 7.657], [2.815, 0.906, 7.886], [5.691, 8.116, 15.998], [2.708, 0.088, 19.052], [9.338, 6.654, 15.338], [2.331, 1.928, 14.948], [6.187, -0.084, 19.393], [0.767, 5.388, 22.794], [7.901, 8.979, 14.057], [9.47, 9.179, 17.794], [0.908, 1.188, 19.162], [2.518, 8.052, 21.689], [7.766, 5.389, 22.794], [5.16, 0.298, 17.175], [7.872, 5.206, 17.247], [7.767, 6.641, 21.21], [10.033, 1.581, 14.796], [9.516, 8.052, 21.692], [6.104, 7.341, 19.424], [7.764, 3.917, 21.406], [6.013, 2.801, 21.696], [0.765, 9.167, 21.406], [9.514, 4.241, 23.221], [7.767, 0.136, 22.8], [7.764, 1.39, 21.218], [9.019, 6.585, 12.045], [0.766, 0.135, 22.8], [6.021, 9.489, 23.221], [2.516, 4.239, 23.224], [9.82, 8.331, 14.025], [5.637, 0.237, 14.498], [7.769, 9.17, 21.403], [9.47, 5.194, 19.32], [7.786, 1.141, 19.054], [4.093, 2.403, 17.418], [6.011, 1.433, 23.172], [6.017, 2.548, 19.44], [2.514, 6.681, 23.162], [9.598, 3.712, 17.878], [6.016, 6.684, 23.164], [4.265, 5.388, 22.792], [0.963, 0.72, 15.849], [4.262, 3.915, 21.404], [9.514, 9.487, 23.224], [9.518, 1.431, 23.172], [0.766, 6.399, 19.172], [9.471, 0.009, 19.32], [1.082, 6.401, 15.977], [2.513, 1.429, 23.175], [7.955, 6.542, 19.066], [6.013, 4.243, 23.218], [2.436, 8.935, 17.67], [2.488, 5.373, 19.427], [2.752, 6.979, 16.955], [2.514, 2.798, 21.699], [0.766, 6.64, 21.209], [4.266, 6.641, 21.208], [2.518, 9.486, 23.219], [0.728, 2.311, 17.363], [9.518, 6.682, 23.166], [9.508, 7.803, 19.564], [0.732, 5.04, 17.571], [0.766, 1.388, 21.217], [2.417, 2.588, 19.554], [2.259, 7.878, 19.552], [9.514, 2.8, 21.698], [4.478, 1.068, 19.035], [4.263, 1.39, 21.217], [6.019, 8.052, 21.69], [0.759, 10.261, 17.661], [4.268, 0.136, 22.799], [4.27, 9.168, 21.405], [7.882, -0.106, 17.211], [6.163, 9.01, 17.628], [0.766, 3.915, 21.407], [9.611, 4.144, 15.746], [4.264, 1.183, 15.591], [8.05, 0.547, 14.683], [2.994, 5.993, 13.497], [0.687, 3.375, 14.394], [2.05, 4.848, 15.192], [10.092, 9.54, 15.556], [5.552, 3.062, 15.334], [2.772, 10.11, 15.996], [1.194, 7.389, 14.232], [0.483, 7.733, 17.519], [4.294, 8.584, 18.288], [4.68, 5.069, 17.994], [8.291, 3.966, 11.888], [2.664, 3.953, 17.859], [7.934, 7.865, 17.605], [5.78, 8.64, 14.076], [0.124, 4.751, 12.987], [6.012, 3.571, 17.424], [9.647, 2.524, 19.546], [4.08, 6.665, 19.014]]}, "run_times": ["melt and quench of 2 cells with the learned potential PET-MAD, 64 runs (165 atoms): 2,137 to 4,841 s each on 4 vCPUs (AMD EPYC, Intel Xeon).", "r²SCAN relaxation, 127 runs (165 atoms): 140 to 736 s each on 16 vCPUs (AMD EPYC, Intel Xeon).", "HSE06 single point, 4 runs (165 atoms): 404 to 910 s each on 16 vCPUs (AMD EPYC, Intel Xeon)."]}